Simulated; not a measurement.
{"film": "amorphous GeSe₂", "guest": "Cd", "charge": "0", "method": "Plane-wave PAW DFT in our DFT code, at Γ, in fixed periodic cells with one added atom of the guest. Many starts were proposed by a learned potential, and r²SCAN found every structure here, with a cutoff of 330 eV, coarse grids and a held total spin. Energies are single points at those structures, with a free spin and the program's search for lower electronic states, in r²SCAN, r²SCAN+rVV10 and PBEsol at 570 eV, and in HSE06 and DD-PBE0 at 510 eV. (The cutoffs are smooth, and the program's warnings quote their upper ends, 10% higher.) Another method may prefer another site, spin or path than r²SCAN's. DD-PBE0 is PBE0 with 1/ε∞ of exact exchange, here 0.18. A full shell with a wide gap was tested for a magnetic state only in r²SCAN. There is no spin–orbit coupling, and no thermal or zero-point term. A cell's highest filled and lowest empty Kohn–Sham levels are given where they lie at the guest, shifted for its images, which can put them outside the gap.", "cells": "The film is modelled by 6 periodic cells, with no surface, which were chosen from 10 for a low energy and a wide gap. First a learned NEP potential quenched them from the melt at a median rate of about 0.5 K/ps under 0.3 GPa, and the learned PET-MAD-S 1.6 annealed those. r²SCAN, in an earlier build of our DFT code, then aged each by keeping whichever of over 100 local disturbances lowered it, and r²SCAN+rVV10 relaxed it to zero stress. This record uses 3 of them. ", "check_against_measurements": "This film and charge haven't been checked. In the method's main check, which it missed, singly charged ions' barriers in SiO₂ and As₂Se₃ were about a quarter too low. Six looser comparisons were from 56% too low to 31% too high, and four disputed or doubtful measurements were missed by factors of 2 to 9.", "known_errors": "Cells' barriers scatter by a median 21% of their mean. A missed chain leaves a barrier too high, and a missed site too low. Searched twice as hard from another seed, 11 barriers under 2.8 eV moved by a mean of 7% (37% at worst). Higher ones are usually too high: 11 moved by a mean of 12% (39% at worst), mostly downwards. The RPA, at r²SCAN's structures, differed from 113 full shells' barriers by a mean of 4%, and VASP's r²SCAN from 14 barriers by 1%. In cells four times as large, 9 barriers at charge +1 moved by a mean of 1.4%, and 3 other saddles weren't found again. Real films have rarer and deeper traps, and other defects, than a few small cells do.", "film_alone": {"atoms_in_a_cell": {"Ge": 34, "Se": 68}, "density_g_per_cm3": 4.15, "r²SCAN_permittivity_at_Γ_as_a_median_of_three_cells": {"static": 7.86, "optical": 5.7}, "flaws_summed_over_these_cells": {"Ge with 2 bonds": 5, "Ge with 3 bonds": 3, "Se with 3 bonds": 4, "Se with 1 bonds": 1}}, "definitions": "A cell's barrier is the highest top on the lowest chain of hops found that takes the guest from its lowest site to a site at least 10 Å away, and counts from the lowest site. The search, in r²SCAN, pulled the guest from the low sites in many directions, ran elastic bands between some of them, converged the saddles that mattered, and relaxed to both sides of each. The other methods were run only at the first site and r²SCAN's one or two highest tops, so they can miss their own highest. It's that atom's own barrier, with no field and no other defect. The charge is the whole cell's, and the barrier has no correction for its images. The film's strain energy is that of its atoms as they stand, with the guest taken away, over the untouched film. Its lasting change compares the last site with the first, each emptied and relaxed. Two of the film's atoms count as bonded up to 0.33 Å over their covalent radii's sum, unless both are Si, Ge, B or P and they share two or more N, O or C neighbours. A bond is listed as broken or made only if their distance also changes by over 0.5 Å, and a metal's contacts with metals, Si or Ge aren't listed.", "this_charge's_mean_energy_over_the_stablest_at_mid-gap_eV": {"r²SCAN": 0.0, "HSE06": 0.0}, "mean_barrier_eV": {"r²SCAN": 1.36, "r²SCAN+rVV10": 1.35, "PBEsol": 1.28, "HSE06": 1.51, "DD-PBE0": 1.44}, "methods_spread_percent_of_r²SCAN's": 17, "methods_agree_on_the_cells'_order": false, "rates": {"about": "log₁₀ of the rate a second of such a move, from each method's mean barrier, with an assumed prefactor of 10¹³ a second, no field, and the film and the charge unchanged. An error of 0.2 eV is 1.5 powers of ten at 400 °C.", "100 °C": {"r²SCAN": -5.4, "r²SCAN+rVV10": -5.2, "PBEsol": -4.3, "HSE06": -7.4, "DD-PBE0": -6.4, "r²SCAN's_slowest_and_fastest_cells": [-6.3, -4.8]}, "400 °C": {"r²SCAN": 2.8, "r²SCAN+rVV10": 2.9, "PBEsol": 3.4, "HSE06": 1.7, "DD-PBE0": 2.2, "r²SCAN's_slowest_and_fastest_cells": [2.3, 3.1]}}, "by_cell": {"cell 1": {"search": "108 pulls and 0 bands met 99 sites and 12 converged saddles, in 6,608 force calls, of which the last 3,816 gained little or nothing.", "barrier_eV": {"r²SCAN": 1.43, "r²SCAN+rVV10": 1.42, "PBEsol": 1.15, "HSE06": 1.5, "DD-PBE0": 1.48}, "r²SCAN": {"lowest_site": {"film's_bonds_changed": {"broken": {"Ge–Se": 2, "Se–Se": 1}, "made": {"Ge–Se": 1, "Se–Se": 1}}, "neighbours_Å": "Se 2.69, Se 2.69, Se 2.84, Se 2.91, Se 3.18", "guest's_Bader_charge_e": 0.89, "cell's_moment_μB": 0, "film's_strain_energy_eV": 1.2, "atoms_within_3.6_Å_of_the_guest_xyz": "Se 1.21 1.96 1.38; Se 0.37 -2.66 0.11; Se 2.29 -0.03 -1.68; Se -2.41 0.10 1.62; Se -2.21 1.71 -1.53; Se -0.67 -1.55 -2.81"}, "highest_top": {"distance_from_the_lowest_site_Å": 4.1, "film's_bonds_changed_since_then": {"broken": {"Ge–Se": 1, "Se–Se": 1}, "made": {"Ge–Se": 1, "Se–Se": 1}}, "neighbours_Å": "Se 2.64, Se 2.71, Se 2.77, Se 2.78, Ge 2.88, Se 3.00, Ge 3.08", "guest's_Bader_charge_e": 0.82, "cell's_moment_μB": 0, "film's_strain_energy_eV": 1.74, "atoms_within_3.6_Å_of_the_guest_xyz": "Se -0.66 -0.86 -2.41; Se -2.09 -0.32 1.69; Se -0.58 1.49 2.26; Se 1.19 -2.48 0.43; Ge 2.70 0.95 -0.36; Se 0.91 2.73 -0.84; Ge 1.41 -1.98 -1.89"}, "hops": [{"top_eV": 0.69, "top_is": "the highest point of a pull or a band, as no saddle converged", "neighbours_at_the_top_Å": "Se 2.54, Se 2.59, Se 2.86, Se 2.88", "next_site_eV": 0.52, "neighbours_there_Å": "Se 2.57, Se 2.64, Se 2.72, Se 2.76", "guest_moves_Å": 3.3, "film's_largest_move_Å": 2.2, "lesser_sites_passed": 2}, {"top_eV": 1.03, "top_is": "the highest point of a pull or a band, as no saddle converged", "neighbours_at_the_top_Å": "Se 2.58, Se 2.61, Se 2.74, Se 3.03, Se 3.04, Ge 3.15", "next_site_eV": 0.14, "neighbours_there_Å": "Se 2.64, Se 2.67, Se 2.81, Se 2.87, Se 3.01", "guest_moves_Å": 3.2, "film's_largest_move_Å": 2.4}, {"top_eV": 1.43, "neighbours_at_the_top_Å": "Se 2.64, Se 2.71, Se 2.77, Se 2.78, Ge 2.88, Se 3.00, Ge 3.08", "next_site_eV": 0.42, "neighbours_there_Å": "Se 2.69, Se 2.74, Se 2.75, Se 2.79, Se 3.15", "guest_moves_Å": 7.5, "film's_largest_move_Å": 1.2, "lesser_sites_passed": 2}, {"top_eV": 1.23, "top_is": "the highest point of a pull or a band, as no saddle converged", "neighbours_at_the_top_Å": "Se 2.66, Se 2.71, Se 2.75, Se 2.81, Se 3.08", "next_site_eV": 0.96, "neighbours_there_Å": "Se 2.67, Se 2.72, Se 2.74, Se 2.87, Se 2.97", "guest_moves_Å": 4.1, "film's_largest_move_Å": 0.4}], "film's_bonds_changed_at_the_end": {"broken": {"Ge–Se": 1}, "made": {"Ge–Se": 1, "Se–Se": 1}}, "lasting_change_in_the_film_eV": -0.56}}, "cell 2": {"search": "5 paths that a learned potential proposed, 96 pulls (9 of them drawing together atoms of the film that had lost a bond) and 15 bands met 110 sites and 19 converged saddles, in 8,225 force calls, of which the last 3,829 gained little or nothing.", "barrier_eV": {"r²SCAN": 1.32, "r²SCAN+rVV10": 1.31, "PBEsol": 1.19, "HSE06": 1.4, "DD-PBE0": 1.35}, "r²SCAN": {"lowest_site": {"film's_bonds_changed": {"broken": {"Ge–Se": 1}}, "neighbours_Å": "Se 2.55, Se 2.71, Se 2.72, Se 2.77", "guest's_Bader_charge_e": 0.81, "cell's_moment_μB": 0, "film's_strain_energy_eV": 2.35, "atoms_within_3.6_Å_of_the_guest_xyz": "Se -2.35 -0.92 -0.41; Se 0.71 1.59 -2.08; Se 2.46 -0.83 0.82; Se 0.50 2.03 1.82; Se -0.21 -1.46 3.08; Ge 1.73 0.10 3.12"}, "highest_top": {"distance_from_the_lowest_site_Å": 1.4, "film's_bonds_changed_since_then": {"broken": {"Ge–Se": 1}}, "neighbours_Å": "Se 2.54, Se 2.56, Se 2.85, Ge 3.12", "guest's_Bader_charge_e": 0.8, "cell's_moment_μB": 0, "film's_strain_energy_eV": 2.78, "atoms_within_3.6_Å_of_the_guest_xyz": "Se -1.39 -2.04 0.59; Se 1.44 1.03 -1.85; Se 1.10 0.90 2.46; Ge 1.67 -1.28 2.30; Se -2.44 0.05 2.63"}, "hops": [{"top_eV": 1.32, "neighbours_at_the_top_Å": "Se 2.54, Se 2.56, Se 2.85, Ge 3.12", "next_site_eV": 0.05, "neighbours_there_Å": "Se 2.64, Se 2.66, Se 2.72, Se 2.78, Se 3.19", "guest_moves_Å": 2.5, "film's_largest_move_Å": 2.2, "lesser_sites_passed": 1}, {"top_eV": 0.7, "neighbours_at_the_top_Å": "Se 2.64, Ge 2.70, Se 2.71, Se 2.90, Se 3.22", "next_site_eV": 0.47, "neighbours_there_Å": "Ge 2.61, Se 2.67, Se 2.69, Se 2.90", "guest_moves_Å": 3.6, "film's_largest_move_Å": 0.8}, {"top_eV": 0.93, "neighbours_at_the_top_Å": "Ge 2.59, Se 2.59, Se 2.78, Se 2.88, Se 3.17", "next_site_eV": 0.08, "neighbours_there_Å": "Se 2.57, Se 2.77, Se 2.78, Se 2.89", "guest_moves_Å": 3.0, "film's_largest_move_Å": 2.1, "lesser_sites_passed": 1}, {"top_eV": 1.12, "neighbours_at_the_top_Å": "Se 2.60, Se 2.68, Se 2.83, Se 2.88", "next_site_eV": 0.93, "neighbours_there_Å": "Se 2.58, Se 2.61, Se 2.70, Se 3.07", "guest_moves_Å": 1.0, "film's_largest_move_Å": 1.6, "lesser_sites_passed": 1}, {"top_eV": 1.24, "neighbours_at_the_top_Å": "Se 2.58, Se 2.64, Se 2.89, Se 3.08, Se 3.16", "next_site_eV": 0.51, "neighbours_there_Å": "Se 2.56, Se 2.62, Se 2.66, Se 2.75", "guest_moves_Å": 3.3, "film's_largest_move_Å": 1.2}], "film's_bonds_changed_at_the_end": {"broken": {"Ge–Se": 1}, "made": {"Ge–Se": 1}}, "lasting_change_in_the_film_eV": -1.37}}, "cell 3": {"search": "527 pulls and 15 bands met 210 sites and 53 converged saddles, in 32,637 force calls, of which the last 7,443 gained little or nothing.", "barrier_eV": {"r²SCAN": 1.33, "r²SCAN+rVV10": 1.32, "PBEsol": 1.5, "HSE06": 1.65, "DD-PBE0": 1.49}, "r²SCAN": {"lowest_site": {"film's_bonds_changed": {"broken": {"Se–Se": 1}}, "neighbours_Å": "Se 2.60, Se 2.63, Se 2.64, Se 3.03, Se 3.22", "guest's_Bader_charge_e": 0.82, "cell's_moment_μB": 0, "highest_filled_level": {"share_on_the_guest": 0.02}, "film's_strain_energy_eV": 1.95, "atoms_within_3.6_Å_of_the_guest_xyz": "Se 2.14 1.34 -0.61; Se -2.03 -0.95 -1.38; Se -0.94 -0.13 2.46; Se 1.53 -2.50 -0.76; Se -1.46 2.87 -0.12; Ge -0.67 -2.76 -1.70; Ge -1.54 2.05 2.15; Ge 3.31 0.55 1.18"}, "highest_top": {"distance_from_the_lowest_site_Å": 4.7, "film's_bonds_changed_since_then": {"broken": {"Ge–Se": 3}, "made": {"Ge–Se": 2, "Se–Se": 1}}, "neighbours_Å": "Se 2.63, Se 2.69, Se 2.75, Se 2.83", "guest's_Bader_charge_e": 0.81, "cell's_moment_μB": 0, "film's_strain_energy_eV": 1.84, "atoms_within_3.6_Å_of_the_guest_xyz": "Se 0.79 -0.14 -2.50; Se -2.46 -0.62 0.89; Se 0.06 1.07 2.53; Se 0.73 -2.53 1.04; Ge 0.55 -1.18 3.03; Ge -1.69 -2.86 0.87; Se 3.39 0.99 -0.10"}, "hops": [{"top_eV": 0.13, "neighbours_at_the_top_Å": "Se 2.59, Se 2.62, Se 2.66, Se 3.04", "next_site_eV": -0.02, "neighbours_there_Å": "Se 2.55, Se 2.56, Se 2.84, Se 3.03", "guest_moves_Å": 0.5, "film's_largest_move_Å": 1.2}, {"top_eV": 1.08, "neighbours_at_the_top_Å": "Se 2.59, Se 2.72, Se 2.93, Ge 3.10, Se 3.17", "next_site_eV": 0.55, "neighbours_there_Å": "Se 2.54, Se 2.68, Se 2.69, Se 2.99", "guest_moves_Å": 4.8, "film's_largest_move_Å": 2.8, "lesser_sites_passed": 2}, {"top_eV": 1.33, "neighbours_at_the_top_Å": "Se 2.63, Se 2.69, Se 2.75, Se 2.83", "next_site_eV": 0.69, "neighbours_there_Å": "Se 2.53, Ge 2.61, Se 2.77, Se 2.81", "guest_moves_Å": 1.8, "film's_largest_move_Å": 2.3, "lesser_sites_passed": 4}, {"top_eV": 1.28, "neighbours_at_the_top_Å": "Se 2.62, Se 2.69, Se 2.72, Se 2.74, Ge 3.15, Ge 3.23", "next_site_eV": 0.73, "neighbours_there_Å": "Se 2.55, Se 2.67, Se 2.69, Se 2.87", "guest_moves_Å": 5.0, "film's_largest_move_Å": 2.3, "lesser_sites_passed": 5}, {"top_eV": 1.16, "neighbours_at_the_top_Å": "Se 2.55, Se 2.63, Se 2.78", "next_site_eV": 0.88, "neighbours_there_Å": "Se 2.58, Se 2.75, Se 2.90, Se 2.93, Se 3.03", "guest_moves_Å": 3.6, "film's_largest_move_Å": 1.0}, {"top_eV": 1.3, "neighbours_at_the_top_Å": "Se 2.66, Se 2.85, Se 2.95", "next_site_eV": 0.99, "neighbours_there_Å": "Se 2.59, Se 2.75, Se 2.82, Se 3.18", "guest_moves_Å": 5.3, "film's_largest_move_Å": 1.5, "lesser_sites_passed": 1}], "film's_bonds_changed_at_the_end": {"broken": {"Ge–Se": 5}, "made": {"Ge–Ge": 1, "Ge–Se": 3, "Se–Se": 1}}, "lasting_change_in_the_film_eV": 0.87}}}, "doubts": ["Some of these results are doubtful; see the notes after them."], "notes_on_the_results": {"doubts": ["At the lowest site in cell 1, the guest binds to or undoes a flaw of the cell's own (Ge with 2 bonds, Se with 3 bonds), which may hold some of the charge, and may be rarer in a real film.", "At the highest top in cell 3, the program questions the state or energy in HSE06 and DD-PBE0 (gap_may_close).", "At the lowest site in cell 3, the guest binds to or undoes a flaw of the cell's own (Se with 1 bonds), which may hold some of the charge, and may be rarer in a real film.", "In cell 3 the guest leaves the film damaged, so a lower way probably exists, which may be a collective one."]}, "run_times": ["further relaxations at one charge, in r²SCAN at the searches' cutoff, in our DFT code, 3 runs (103 atoms): 125 to 146 s each on one H100.", "a stretch of the search for hops, in r²SCAN at the searches' cutoff, in our DFT code, 5 runs (103 atoms): 475 to 2,923 s each on one H100.", "single points in r²SCAN, with the search for lower states, in our DFT code, 12 runs (102 to 103 atoms): 319 to 3,816 s each on 8 vCPUs (AMD EPYC 9755).", "single points in r²SCAN, then r²SCAN+rVV10, then PBEsol, with the search for lower states, in our DFT code, 8 runs (103 atoms): 337 to 1,509 s each on 8 vCPUs (AMD EPYC 9755).", "single points in HSE06, then DD-PBE0, with the search for lower states, in our DFT code, 8 runs (103 atoms): 36 to 63 s each on one H100.", "relaxations of the film with the guest taken out, in r²SCAN at the searches' cutoff, in our DFT code, 3 runs (102 atoms): 809 to 1,468 s each on 4 vCPUs (AMD EPYC 9755).", "searches for saddles and their ends with a learned potential, and not DFT, 2 runs (103 atoms): 444 to 516 s each on one shared H100.", "saddles from proposed paths, in r²SCAN at the searches' cutoff, in our DFT code (103 atoms): 213 s on one H100.", "bands that could complete a lower chain, in r²SCAN at the searches' cutoff, in our DFT code (103 atoms): 45 s on one H100."]}